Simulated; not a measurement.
{"formula": "LiTlTeS3", "space_group": "Cmcm", "property": "electric field gradients and quadrupole couplings", "method": {"name": "r²SCAN", "program": "dft", "known_error": "In our tests on 74 crystals, 83 quadrupole couplings of various elements lay typically 10% from the measured ones, and within 25% four times in five, though small ones can be far off."}, "notes": ["The gradients are for atoms at rest. Vzz is the tensor's principal value of largest size. A coupling is the size of eQVzz/h, for the isotope's tabulated quadrupole moment Q (Stone, IAEA, INDC(NDS)-0833, 2021). A site's number counts its element's sites in the structure's order.", "Spin–orbit coupling is left out, which can move the gradients at and beside Tl and Te. In our tests it moved some heavy elements' by next to nothing, and Bi's in Bi₂Se₃ by over half.", "We haven't compared a gradient at Tl with measurement, so the known error doesn't cover it."], "caution": "Some of these results are doubtful; see the notes after them.", "structure": {"cell": {"a": 3.885, "b": 13.606, "c": 10.55}, "sites": [["Li", "4c", 0, 0.4324, 0.25], ["Tl", "4c", 0, 0.7175, 0.25], ["Te", "4a", 0, 0, 0], ["S", "4c", 0, 0.037, 0.25], ["S", "8f", 0, 0.3685, 0.0368]], "relaxed_in": "r²SCAN", "starting_structure": "a calculated one from the Alexandria database"}, "values": {"sites": {"Li": {"Vzz_1e21_V_per_m2": -0.06, "asymmetry": 0.74, "Vzz_axis": "along c", "isotope": "7Li", "quadrupole_coupling_size_MHz": 0.062, "highest_NQR_line_MHz": 0.034}, "Tl": {"Vzz_1e21_V_per_m2": 6.56, "asymmetry": 0.75}, "Te": {"Vzz_1e21_V_per_m2": -7.68, "asymmetry": 0.35}, "S1": {"Vzz_1e21_V_per_m2": 20.1, "asymmetry": 0.17, "isotope": "33S", "quadrupole_coupling_size_MHz": 33.7, "highest_NQR_line_MHz": 16.9}, "S2": {"Vzz_1e21_V_per_m2": -10.4, "asymmetry": 0.36, "isotope": "33S", "quadrupole_coupling_size_MHz": 17.5, "highest_NQR_line_MHz": 8.94}}}, "ground_state": {"method": "r²SCAN", "program": "dft", "energy_above_hull_meV_per_atom": 73, "magnetic_order": "none"}, "notes_on_the_results": {"notes": ["At Tl, Te, S1 and S2, a coarser mesh of k-points may change the gradient by up to a quarter, or by 0.04 × 10²¹ V/m² where it is small."]}, "run_times": {"this_property": ["r²SCAN single point with electric field gradients, 2 runs (12 atoms): 6 s (432 k-points) and 14 s (648 k-points) on 16 vCPUs (Intel Xeon)."]}}